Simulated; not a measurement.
{"property": "capture of carriers at a defect's level", "host": "zircon, ZrSiO₄", "formula": "ZrSiO4", "space_group": "I4_1/amd", "defect": "F on a site of O", "symbol": "F_O", "level": "(+1/0)", "series": ["Capture at the levels of F_O in zircon, ZrSiO₄", "Capture at the (+1/0) level of F_O in zircon, ZrSiO₄, alone and with a neighbouring defect", "Capture at the (+1/0) level of defects on a site of O in zircon, ZrSiO₄", "Capture at the (+1/0) level of F on an anion's site, in several hosts"], "method": "Every value is calculated by DFT, and not measured, in our plane-wave PAW DFT code. Each is under its method's name: the screened hybrid HSE06; DD-r²SCAN, which is r²SCAN with a share of 1/ε∞ = 0.257 of unscreened exact exchange; the middle-range hybrid HISS; or plain r²SCAN, whose gap is too narrow. The cell has 180 sites, on r²SCAN's lattice, with one mean-value k-point and smooth cutoffs centred on 510 eV (HSE06 and HISS) and 570 eV (DD-r²SCAN and r²SCAN). Each charge's start came from a search of many sites, shapes and spins in r²SCAN and HSE06, on an earlier build. HSE06 relaxed those starts. To find two states that a downhill path joins, one charge's structure is then given the other charge and relaxed. Each method relaxed both states at those spins, and followed each along the line through the minima, with closed shells kept unpolarised. Lower electronic states were searched for at both minima's structures, and not at the other points. The points take a looser SCF tolerance than the default, which moved a test's energy by under 0.2 meV. Where the carrier leaves its orbital on the defect, the difference of the two curves is extended as a straight line. Levels have Kumagai and Oba's correction (Phys. Rev. B 89, 195205), and count from that method's own band edges. The ions beyond the cell are added, as a second vibration that a point charge displaces, to the relaxation energies, Huang–Rhys factors, light, barriers and cross-sections. Cross-sections follow Alkauskas, Yan and Van de Walle (Phys. Rev. B 90, 075202), on each method's anharmonic curves. All take HSE06's electron–phonon coupling with the bands within 26 meV of the edge, uncorrected for the cell's charge, and a point charge's Sommerfeld factor at HSE06's harmonic mean mass. That analysis is by our own code. There is no spin–orbit coupling, dispersion term, vibrational entropy or narrowing of the gap by vibrations.", "lab_check": {"result": "This kind missed most of the marks that were set before it was compared with measurements. Only its levels passed. The figures are HSE06's, mostly for Si, Ge and GaN, and no gate oxide or silicon nitride was checked.", "levels": "Passed in HSE06 and DD-r²SCAN, and missed in the other two. 55 of 57 were found, and missed by 0.13 eV on average (10% of the gap), and by up to 0.67. DD-r²SCAN's missed by 0.13, HISS's by 0.18 and r²SCAN's by 0.28. Differences within a host missed by 0.14 eV, which is 90% of their mean size, though those over 0.2 eV had the right sign in 93% of pairs. The only three in oxides (Ga₂O₃ and ZnO) were all about 0.4 eV too shallow (34 to 71% of their depth). HSE06's gaps of GaN and AlN are 8% too narrow, and the other hybrids' 5 to 16% too wide. Oxides' gaps may be further off.", "relaxation_energies": "Missed. 20 were too large by 0.17 eV on average (53% of the measured mean), as an offset and not a factor, and the other hybrids' were larger still. In GaN about 0.07 eV of that comes from how the measured ones are defined. Changes within a host were good to 28%, and those over 0.1 eV had the right sign in 96% of pairs. Ten phonon energies were 37% too low, largely as they leave out the ions beyond the cell.", "light": "Missed. All 16 energies were too low, by 0.45 eV on average (17%; DD-r²SCAN's missed by 12% and HISS's by 11%) and by up to 1.3 in ZnO, though changes over 0.2 eV within a host all had the right sign. Ten widths in GaN were within 11% on average, but their order was unreliable.", "cross_sections": "Missed badly. 30 of 44 got a value. The 16 that release under three times their relaxation energy were off by a median factor of 10, and by up to 10⁵. The other 14 were off by a median factor of about 6,000, and by up to 10¹⁰ or more, nearly all too low, as were all 7 at attractive centres.", "barriers": "Missed. The cross-sections' own had a value for only 11, which missed by 0.02 eV on average, or as much as their size. Of the 16 classical barriers on the curves, 8 were under 0.1 eV, and the rest were 0.12 to 2.3 eV. So a high barrier or a small cross-section here doesn't show that the real capture is slow."}, "known_error": "A random sample, of 69 levels of 25 defects, was repeated in HSE06 in a cell about twice as large, at one k-point. In gaps over 2 eV the levels moved by 0.3% of the gap on average, the relaxation energies by 1.5% of their mean and the barriers by 5% of theirs. In narrower gaps those were 1.3%, 7% and 27%, the last mostly in a few cases. Cross-sections typically moved under twofold, but at worst by over 10⁵ (in Ge). By the later, fuller set of those repeats, about one in nine distances between the minima, and one in seven Huang–Rhys factors, moved by 10% or more. Searching 26 crossings in all coordinates changed their barriers by about 20% of their mean, and lowered 5 by over 0.1 eV. In a small cell, VASP's HSE06 repeated 172 sums of the two relaxation energies to 0.3% of their mean in the wider gaps, and to 0.5% in the narrower. In one more it ended in another electronic state, and was 55% higher. A barrier that rests on an extended curve is rough. Searching 61 defects again, with three times the random moves, found a lower state at 7 of their 183 stable charges (4%).", "definitions": "Q is the mass-weighted distance along the straight line from the higher charge's minimum (x = 0) to the lower's (x = 1). A charge's relaxation energy is its energy at the other's structure above its own minimum. Its phonon energy is from the cell's curvature along Q about that minimum, and its Huang–Rhys factor counts the phonons in its relaxation. A barrier on the curves is the least classical energy at which the two states meet, with the carrier at its band's edge. Tunnelling or a crossing off the line can make a real activation energy far lower, and a repulsive centre's field adds to it. Marcus's is (released − λ)²/4λ, for the mean relaxation energy λ, where the two are within twofold. A capture is inverted if it releases more than the final charge's relaxation energy. Light's energies are vertical ones, between the level and that band's edge. They're given where they lie in the gap and both charges keep the carrier on the defect, and don't show that it glows. A width is at half height, for a Gaussian. It takes one vibration along the line for all those in the cell, and so is narrower than they would give wherever soft and stiff ones both take part. A cross-section is for direct capture by many phonons alone, into one final structure, and is the coefficient over √(3kT/m), with the density-of-states mass. It leaves out capture through excited or hydrogen-like states, other vibrations, Auger capture and light, so a real one can be far larger. The carrier is taken to be in its band, though many oxides trap holes by themselves. A host's atom between the sites, with an empty site beside it, has sometimes just swung aside by about 1 Å, with its bonds whole. A small v is a vacancy.", "notes_with_values_in_HSE06_unless_they_name_another_method": ["Some of these results are doubtful; see the notes after them."], "band_gap_eV": {"HSE06": 6.46, "DD-r²SCAN": 7.68, "HISS": 7.42, "r²SCAN": 5.24}, "level_above_valence_band_eV": {"HSE06": 5.78, "DD-r²SCAN": 6.43, "HISS": 6.39, "r²SCAN": 4.99}, "distance_between_the_minima_u½Å": {"HSE06": 1.71, "DD-r²SCAN": 1.77, "HISS": 1.76, "r²SCAN": 1.38}, "longest_move_of_an_atom_Å": {"HSE06": 0.22, "DD-r²SCAN": 0.23, "HISS": 0.22, "r²SCAN": 0.17}, "part_of_each_relaxation_energy_from_ions_beyond_the_cell_eV": 0.29, "states": [{"charge": 1, "net_spin_μB": 0, "structure_in_HSE06": "One F lies on a 3-fold site of O, with 1 Si at 1.67 Å and 2 Zr at 2.32 to 2.55 Å.", "relaxation_energy_eV": {"HSE06": 1.0, "DD-r²SCAN": 1.08, "HISS": 1.11, "r²SCAN": 0.72}, "phonon_energy_meV": {"HSE06": 46, "DD-r²SCAN": 47, "HISS": 48, "r²SCAN": 45}, "Huang_Rhys_factor": {"HSE06": 18.0, "DD-r²SCAN": 20.0, "HISS": 20.0, "r²SCAN": 13.0}}, {"charge": 0, "net_spin_μB": 1, "structure_in_HSE06": "One F lies 0.38 Å from a 3-fold site of O, with 1 Si at 1.64 Å and 1 Zr at 2.28 Å.", "relaxation_is_a_rough_one_from_an_extended_curve_in": "HSE06 and r²SCAN", "relaxation_energy_eV": {"HSE06": 0.81, "DD-r²SCAN": 0.93, "HISS": 1.05, "r²SCAN": 0.61}, "phonon_energy_meV": {"HSE06": 43, "DD-r²SCAN": 45, "HISS": 47, "r²SCAN": 31}, "Huang_Rhys_factor": {"HSE06": 15.0, "DD-r²SCAN": 17.0, "HISS": 19.0, "r²SCAN": 13.0}}], "electron_capture": {"reaction": "F_O(+1) + e⁻ → F_O(0)", "centre": "attractive", "energy_released_eV": {"HSE06": 0.67, "DD-r²SCAN": 1.25, "HISS": 1.03, "r²SCAN": 0.25}, "barrier_rests_on_an_extended_curve_in": "HSE06, DD-r²SCAN and r²SCAN", "barrier_on_the_curves_eV": {"HSE06": 0.01, "DD-r²SCAN": 0.02, "HISS": 0.0, "r²SCAN": 0.06}, "Marcus's_barrier_eV": {"HSE06": 0.02, "DD-r²SCAN": 0.02, "HISS": 0.0, "r²SCAN": 0.07}, "emitted_light_eV": {"DD-r²SCAN": 0.33}, "absorbed_light_that_frees_the_carrier_eV": {"HSE06": 1.68, "DD-r²SCAN": 2.34, "HISS": 2.14, "r²SCAN": 0.97}, "doubts_on_the_cross_section": "A value over 9.9e-15 cm² passes what s-wave scattering allows at 300 K, so it only shows that the capture is very fast.", "direct_multiphonon_cross_section_at_300_K_cm²": {"HSE06": 2.7e-13, "DD-r²SCAN": 2.3e-13, "HISS": 3.4e-13, "r²SCAN": 3.6e-14}, "its_range_among_the_hybrids_in_decades": 0.2, "in_HSE06": {"coupling_eV_per_u½Å": 0.029, "coupling_taken_at": "F_O(0)", "Sommerfeld_factor_at_300_K": 23.0, "coefficient_at_300_K_cm³_per_s": 1.5e-06, "cross_section_cm²": {"150 K": 5.8e-13, "450 K": 1.6e-13}, "its_activation_energy_near_300_K_eV": -0.03}}, "hole_capture": {"reaction": "F_O(0) + h⁺ → F_O(+1)", "centre": "neutral", "energy_released_eV": {"HSE06": 5.78, "DD-r²SCAN": 6.43, "HISS": 6.39, "r²SCAN": 4.99}, "barrier_on_the_curves_eV": {"HSE06": "over 2.5", "DD-r²SCAN": "over 2.5", "HISS": "over 2.5", "r²SCAN": "over 2.5"}, "Marcus's_barrier_eV": {"HSE06": "over 2.5", "DD-r²SCAN": "over 2.5", "HISS": "over 2.5", "r²SCAN": "over 2.5"}, "emitted_light_eV": {"HSE06": 4.78, "DD-r²SCAN": 5.34, "HISS": 5.27, "r²SCAN": 4.27}, "its_width_at_0_K_eV": {"HSE06": 0.58, "DD-r²SCAN": 0.59, "HISS": 0.6, "r²SCAN": 0.54}, "absorbed_light_that_frees_the_carrier_eV": {"DD-r²SCAN": 7.35}, "doubts_on_the_cross_section": "In HSE06 the capture releases over three times its relaxation energy, where one vibration gives far too little, and other routes usually take over. The coupling along the line is very weak, as it is where symmetry forbids it, so other vibrations, or a band just past the edge, may carry the capture.", "direct_multiphonon_cross_section_at_300_K_cm²": {"HSE06": "under 1e-24", "DD-r²SCAN": "under 1e-24", "HISS": "under 1e-24", "r²SCAN": "under 1e-24"}, "in_HSE06": {"coupling_eV_per_u½Å": 0.0001, "coupling_taken_at": "F_O(0)", "Sommerfeld_factor_at_300_K": 1.0}}, "agreement_between_methods": {"the_level_lies": {"in the gap's upper half": "HSE06, DD-r²SCAN, HISS and r²SCAN"}, "the_lower_barrier_on_the_curves_is": {"the electron's": "HSE06, DD-r²SCAN, HISS and r²SCAN"}, "the_electron's_capture_is": {"not inverted": "HSE06, HISS and r²SCAN", "inverted": "DD-r²SCAN"}, "the_hole's_capture_is": {"inverted": "HSE06, DD-r²SCAN, HISS and r²SCAN"}, "range_of_λ_among_the_hybrids_as_percent_of_its_mean": 17}, "atoms_in_HSE06": {"orbital_that_takes_the_carrier": "By Löwdin's projections at x = 0.5 and one k-point, which can make like atoms differ, it has 69% on Zr2 (mostly d) and 7% on Zr1 (mostly d), and 3% on the half of the atoms that is furthest from the defect.", "bonds_and_near_distances_that_change_most_Å_from_+1_to_0": ["Zr2–F1 2.547 → 2.829", "Zr3–O9 2.298 → 2.189", "Zr1–O2 2.302 → 2.201", "O2–Zr2 2.168 → 2.268", "Zr5–O8 2.321 → 2.248", "Zr4–O7 2.321 → 2.248"], "columns": "atom | place at x = 0, in Å from the defect's middle | move to x = 1, in Å | moments at x = 0 and 1, in μB | Bader charges likewise", "nearest_atoms": ["F1 | 0.00 0.00 0.00 | 0.00 -0.10 0.20 | 0.00 0.04 | -0.88 -0.91", "Si1 | 0.00 1.35 0.98 | 0.00 -0.01 0.01 | 0.00 0.01 | 3.31 3.32", "Zr1 | 0.00 -2.25 -0.59 | 0.00 0.02 -0.02 | 0.00 0.04 | 2.81 2.80", "O1 | 0.00 2.40 -0.22 | 0.00 0.01 0.05 | 0.00 0.02 | -1.55 -1.56", "Zr2 | 0.00 1.28 -2.20 | 0.00 0.04 -0.05 | 0.00 0.71 | 2.82 2.32", "O2 | 0.00 -0.87 -2.43 | 0.00 -0.07 0.04 | 0.00 0.02 | -1.53 -1.54", "O3 | 1.23 1.25 1.99 | 0.00 0.03 0.03 | 0.00 0.00 | -1.54 -1.53", "O4 | -1.23 1.25 1.99 | 0.00 0.03 0.03 | 0.00 0.00 | -1.54 -1.53", "O5 | -1.20 -2.11 1.31 | -0.01 -0.04 0.01 | 0.00 0.00 | -1.52 -1.53", "O6 | 1.21 -2.11 1.31 | 0.01 -0.04 0.01 | 0.00 0.00 | -1.53 -1.53", "O7 | 2.05 1.18 -1.65 | 0.05 0.02 -0.04 | 0.00 0.01 | -1.53 -1.54", "O8 | -2.05 1.19 -1.65 | -0.05 0.02 -0.04 | 0.00 0.01 | -1.53 -1.54", "O9 | 0.00 3.33 -2.54 | 0.00 0.10 0.06 | 0.00 0.03 | -1.52 -1.53", "O10 | -1.21 1.23 -4.03 | -0.04 -0.05 -0.08 | 0.00 0.02 | -1.52 -1.54", "Zr3 | 0.00 4.56 -0.59 | 0.00 -0.01 0.00 | 0.00 0.01 | 2.82 2.81", "Zr4 | 3.33 1.21 -3.59 | -0.02 0.00 0.00 | 0.00 0.01 | 2.82 2.81", "Zr5 | -3.33 1.21 -3.59 | 0.02 0.00 0.00 | 0.00 0.01 | 2.82 2.81"]}, "curves_in_HSE06": {"columns": "x | Q in u½Å | the cell's energy in eV above its own minimum, of F_O(+1) | of F_O(0). Brackets mark a point that the curve leaves out, as one charge's electrons are changing their state there or before it, and a dash one that wasn't obtained.", "points": ["-1.72 | -2.94 | 2.634 | –", "-1.30 | -2.22 | 1.423 | –", "-0.88 | -1.50 | 0.616 | –", "-0.44 | -0.75 | 0.148 | (0.639)", "0.00 | 0.00 | 0.000 | (0.454)", "0.25 | 0.43 | 0.046 | 0.307", "0.50 | 0.85 | 0.182 | 0.149", "0.75 | 1.28 | 0.404 | 0.039", "1.00 | 1.71 | 0.710 | 0.000", "1.48 | 2.52 | 1.520 | 0.151", "1.95 | 3.32 | 2.602 | 0.604", "2.43 | 4.15 | 4.028 | 1.402", "2.95 | 5.03 | 5.857 | 2.604"]}, "host_crystal": {"primitive_cell_Å": ["3.3114 3.3114 2.9940", "-3.3114 -3.3114 2.9940", "3.3114 -3.3114 -2.9940"], "supercell_matrix": [[-3, -2, -2], [2, 0, -1], [0, -1, 2]], "nearest_image_Å": 13.8, "means_over_directions_in_r²SCAN": {"optical_permittivity": 3.89, "static_permittivity": 12.4, "mean_longitudinal_optical_phonon_meV": 97}, "masses_of_one_band_and_valley_in_HSE06": {"electron": {"density_of_states": 4.3, "harmonic_mean": 3.1}, "hole": {"density_of_states": 3.8, "harmonic_mean": 2.2}}}, "notes_on_the_results": {"notes_with_values_in_HSE06_unless_they_name_another_method": ["F_O(0) is never the lowest charge (a negative U), by at least 0.36 eV: +1 and -1 are equal at 5.43 eV from the valence band's edge.", "In DD-r²SCAN the carrier changes its orbital on the defect between the minima. The curves keep to one orbital, so barriers beyond that change are less sure."]}, "run_times": ["HSE06 relaxation and search for lower electronic states in our DFT code, 3 runs (180 atoms): 26 to 40 s each on one H100.", "HSE06 in our DFT code: both charges' relaxations, the points of both curves, and the searches for lower electronic states (180 atoms): 225 s on one H100.", "HSE06 relaxation of the perfect supercell, and band edges in the primitive cell, in our DFT code (180 atoms): 14 s on one H100.", "HSE06 electron–phonon couplings with the band edges in our DFT code (180 atoms): 214 s on one H100.", "DD-r²SCAN in our DFT code: both charges' relaxations, the points of both curves, and the searches for lower electronic states (180 atoms): 354 s on one H100.", "DD-r²SCAN relaxation of the perfect supercell, and band edges in the primitive cell, in our DFT code (180 atoms): 18 s on one H100.", "HISS in our DFT code: both charges' relaxations, the points of both curves, and the searches for lower electronic states (180 atoms): 288 s on one H100.", "HISS relaxation of the perfect supercell, and band edges in the primitive cell, in our DFT code (180 atoms): 27 s on one H100.", "r²SCAN in our DFT code: both charges' relaxations, the points of both curves, and the searches for lower electronic states (180 atoms): 1,107 s on 32 vCPUs (AMD EPYC 9755).", "r²SCAN relaxation of the perfect supercell, and band edges in the primitive cell, in our DFT code (180 atoms): 30 s on 32 vCPUs (AMD EPYC 9755)."]}